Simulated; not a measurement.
{"formula": "Cu2(SeH)Se", "space_group": "C2/m", "property": "band gap", "method": {"name": "HSE06, without phonons or spin–orbit coupling", "program": "dft", "known_error": "In our tests HSE06 closed several narrow gaps, of up to 0.3 eV, and an optical one of 0.75 eV. A zero can also be false where the real crystal has a lower symmetry."}, "notes": ["The calculation keeps the crystal's symmetry, so it could miss a gap that needs orbitals or charges to order, or atoms to pair."], "caution": "The crystal's structure or ground state is in some doubt; see the notes after the results.", "structure": {"cell": {"a": 14.426, "b": 4, "c": 6.469, "beta": 114.24}, "sites": [["Cu", "4i", 0.0553, 0, 0.3825], ["Cu", "4i", 0.3102, 0, -0.0009], ["H", "4i", 0.2842, 0, 0.5126], ["Se", "4i", 0.1255, 0, 0.7868], ["Se", "4i", 0.3812, 0, 0.7156]], "relaxed_in": "r²SCAN+rVV10", "starting_structure": "a calculated one from the Alexandria database"}, "values": {"band_gap_eV": 0.0}, "ground_state": {"method": "r²SCAN+rVV10", "program": "dft", "energy_above_hull_meV_per_atom": 31, "band_gap_eV": 0.0, "magnetic_order": "none"}, "notes_on_the_results": {"notes": ["The remaining notes are on the crystal's structure and ground state.", "The crystal's relaxation moved far from the starting structure.", "The crystal's strongest bonds, judged by their lengths, formed layers before its relaxation, and now form a three-dimensional network."]}, "run_times": {"this_property": ["HSE06 single point with band energies (10 atoms, 135 k-points, bands at 9 k-points): 93 s on 16 vCPUs (Intel Xeon).", "HSE06 single point (10 atoms, 135 k-points): 23 s on 16 vCPUs (Intel Xeon).", "Together these used 31 vCPU-minutes."]}}